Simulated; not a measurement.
{"formula": "SrCrSn2F8", "space_group": "Pmmm", "property": "magnetic ground state among collinear orders", "method": {"name": "r²SCAN+U (U = 1 eV on Cr)", "program": "dft", "known_error": "On oxides and halides with a U in our tests, it told rightly whether a magnet has a net moment or is an antiferromagnet in 158 of 184, missed measured ordered moments by 0.3 μB on average, and gave an order to 10 of 11 that really have none. Its competing phases and elements may have used any of our builds. Put on one zero, their energies agreed within 0.13 meV per atom in nine of ten, but about one magnetic run in fifty ended in another state."}, "notes": ["The moments are spins alone, and a site's is that within a sphere whose radius is about 0.4 of its atom's shortest bond.", "The values with spin–orbit coupling rest on a further run, with no atom moved and the spins started along c. All the others leave it out.", "In our tests on five chlorides and bromides, the gap in r²SCAN with a U was up to 1.5 eV too narrow. We have tested no fluoride, whose gap may be several eV too narrow."], "caution": "Some of these results are doubtful; see the notes after them.", "values": {"magnetic_order": "antiferromagnetic", "kind_of_order_is_decided_in_this_method": true, "net_moment_μB_per_formula_unit": 0.0, "site_moments_μB": {"Cr": [3.23, -3.23]}, "with_spin_orbit": {"sizes_of_spin_moments_μB": {"Cr": 3.23}}, "without_it_on_the_same_k_points": {"sizes_of_spin_moments_μB": {"Cr": 3.23}}, "list_of_orders": [{"order": "the ground state's order (spins opposed in none of the Cr–Cr pairs at 4.20 Å, all at 5.72 Å and all at 7.67 Å)", "energy_meV_per_magnetic_atom": -0.6}, {"order": "spins opposed in none of the Cr–Cr pairs at 4.20 Å, all at 5.72 Å and none at 7.67 Å", "energy_meV_per_magnetic_atom": -0.6}, {"order": "spins opposed in all of the Cr–Cr pairs at 4.20 Å, all at 5.72 Å and none at 7.67 Å", "energy_meV_per_magnetic_atom": 0.0}, {"order": "spins opposed in all of the Cr–Cr pairs at 4.20 Å, all at 5.72 Å and all at 7.67 Å", "energy_meV_per_magnetic_atom": 0.0}, {"order": "parallel spins", "energy_meV_per_magnetic_atom": 0}]}, "structure": {"cell": {"a": 4.204, "b": 5.723, "c": 7.673}, "sites": [["Sr", "1a", 0, 0, 0], ["Cr", "1c", 0, 0, 0.5], ["Sn", "2t", 0.5, 0.5, 0.2668], ["F", "2o", 0.5, 0.2312, 0], ["F", "2p", 0.5, 0.2568, 0.5], ["F", "4u", 0, 0.2297, 0.2915]], "relaxed_in": "r²SCAN+U (U = 1 eV on Cr)", "starting_structure": "a calculated one from the Alexandria database"}, "ground_state": {"method": "r²SCAN+U", "program": "dft", "energy_above_hull_meV_per_atom": 163}, "notes_on_the_results": {"notes": ["By their coarse meshes of k-points, the list's energies can be several meV off.", "The lowest orders that were compared lie within 1 meV per magnetic atom of each other, so in this method the crystal would order only below about 10 K, if at all, unless other pairs of spins couple more strongly.", "Spins are parallel out to 4.20 Å, and opposed in all of the Cr–Cr pairs at 5.72 Å and in all at 7.10 Å. The spins form alternating (011) layers, 4.6 Å apart.", "This is the lowest state found from eight collinear starts. The list's distances and energies, per Cr, are from rougher runs with fewer k-points, on the structure relaxed from parallel spins. With the full k-points, and relaxed only where that promised a gain, this state lies 0.6 meV per Cr below parallel spins. Relaxing this order promised next to no gain, so its structure is the one to which the parallel start relaxed. The list leaves out further states, from 0.0 up.", "The electrons with a U may settle in several states, and this is the lowest that a search found in this cell."]}}